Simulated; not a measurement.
{"material": "amorphous P₉Se₉₁", "nominal_atomic_percent": {"P": 9.0, "Se": 91.0}, "how_its_cells_were_made": "A learned potential (a NEP) cooled 6 melts of about 100 atoms (starting temperature 1200 K) at 0.7 K/ps, under 0.3 GPa, and another, PET-MAD, annealed them. VASP, in r²SCAN+rVV10 without spin, then relaxed each glass's atoms and volume at 0 K. The melts were cooled under a load, which was chosen to bring six trial glasses near their measured densities. So fast a quench leaves more disorder than a real glass has, and the composition may really crystallise or unmix.", "cell": "Number 1 of 6. One cell's values scatter about the glass's.", "atoms_in_the_cell": {"P": 10, "Se": 94}, "structure": {"method": "A learned potential's quench, last relaxed in r²SCAN+rVV10 by our DFT code.", "cubic_cell_side_angstrom": 14.645, "positions_angstrom": {"P": [[5.85, 5.92, 10.32], [4.42, 9.02, 5.32], [8.79, 11.82, 13.22], [1.81, 1.36, 11.34], [4.29, 11.11, 0.17], [5.89, 0.34, 8.81], [12.72, 0.75, 4.28], [12.01, 3.73, 2.87], [7.52, 3.23, 9.42], [4.28, 8.41, 8.43]], "Se": [[12.03, 4.41, 0.71], [0.26, 5.83, 6.82], [3.59, 9.71, 3.29], [10.51, 11.39, 11.79], [10.7, 8.94, 7.49], [7.43, 13.31, 12.55], [3.0, 13.92, 5.42], [10.02, 8.55, 13.75], [6.22, 3.22, 0.21], [14.13, 4.98, 12.49], [3.75, 9.21, 11.81], [13.57, 1.92, 2.57], [7.8, 6.12, 7.2], [6.88, 1.54, 1.71], [10.65, 6.33, 3.87], [0.26, 5.01, 9.07], [3.71, 6.5, 9.51], [7.5, 14.27, 5.66], [9.98, 2.85, 12.7], [6.06, 2.39, 3.78], [5.93, 12.49, 0.93], [14.08, 0.63, 6.03], [0.42, 5.56, 14.57], [7.95, 13.33, 3.56], [2.7, 8.44, 6.73], [12.01, 10.44, 6.24], [14.2, 13.13, 2.46], [4.56, 1.76, 7.63], [1.3, 11.47, 13.1], [5.67, 10.5, 6.22], [6.13, 3.62, 7.59], [13.87, 11.19, 14.17], [13.08, 6.81, 11.47], [0.2, 10.99, 5.09], [3.31, 4.46, 5.79], [3.92, 14.26, 3.29], [14.46, 3.03, 6.11], [8.98, 2.22, 7.99], [5.16, 11.0, 12.64], [12.45, 14.52, 11.95], [1.85, 2.98, 4.76], [2.84, 2.93, 1.51], [11.36, 4.93, 7.27], [10.87, 1.78, 5.05], [7.17, 7.45, 9.41], [14.22, 10.1, 10.73], [3.18, 10.04, 9.68], [2.69, 5.99, 14.06], [10.87, 1.66, 9.35], [14.21, 13.66, 10.63], [3.07, 8.24, 14.64], [3.4, 14.38, 11.62], [2.23, 0.75, 2.05], [7.94, 5.58, 12.92], [8.52, 9.64, 6.88], [11.21, 3.49, 10.77], [0.9, 1.45, 13.23], [9.72, 5.91, 8.62], [9.21, 6.78, 2.14], [2.49, 11.62, 5.57], [0.28, 7.86, 10.34], [8.1, 8.83, 2.77], [11.57, 2.28, 14.27], [13.46, 13.38, 0.23], [14.62, 7.66, 3.21], [5.92, 6.74, 12.5], [0.46, 0.9, 9.51], [9.63, 6.99, 12.06], [6.19, 11.71, 3.24], [8.88, 4.65, 5.28], [10.92, 10.96, 1.37], [10.58, 13.56, 10.89], [2.6, 12.64, 0.05], [14.62, 10.03, 2.95], [10.15, 2.4, 2.91], [0.15, 10.96, 8.62], [12.78, 6.81, 6.7], [3.63, 5.98, 3.88], [12.79, 11.95, 7.87], [4.07, 2.53, 14.17], [9.59, 12.72, 0.5], [5.49, 7.04, 4.84], [12.53, 7.24, 2.28], [2.83, 3.33, 10.8], [9.86, 10.21, 3.33], [6.43, 1.64, 10.62], [1.98, 3.35, 8.63], [12.15, 13.34, 3.63], [9.19, 13.28, 6.97], [4.54, 8.0, 1.86], [4.25, 13.6, 9.58], [7.94, 9.76, 13.56], [8.24, 11.56, 8.22], [7.05, 4.53, 3.8]]}}, "density": {"method": "The volume that VASP's r²SCAN+rVV10 gave after the learned potential's quench.", "known_error": "It was about 4% under the measured density in 32 chalcogenide glasses and films.", "g_per_cm3": 4.09}, "thermal_conductivity": {"method": "Calculated by the harmonic theory of Allen and Feldman, in r²SCAN+rVV10 without spin, by our plane-wave PAW DFT code. That relaxed the cell's atoms again at its volume, to 0.003 eV/Å, and found its force constants by perturbation theory, at 300 eV and Γ. They were interpolated to 4×4×4 wavevectors, with the long-ranged forces of the Born charges. A mode's diffusivity sums its couplings to the others by the heat flux, and we gave that sum's delta function a Gaussian's standard deviation of 0.35 meV, which is four spacings of the lower half of the modes. The modes have Bose–Einstein statistics, and the structure is frozen at every temperature. Anharmonicity, the long free paths of sound waves, any electrons' heat and a film's interfaces are left out.", "known_error": "It usually reads low, and it failed its check on changes. For about 35 chalcogenide glasses and films at room temperature, it gave a median of about 0.75 of the measured value, and 0.6 to 1.15 for eight in ten. Most bulk selenides read about 0.7, as did Ge₂Sb₂Te₅, the best-measured film, while one laboratory's films and two Te-rich glasses mostly read high. It followed the changes among bulk Ge–Ga–Se glasses, but among like tellurides it did worse than assuming none. Other temperatures are unchecked, and many such glasses soften or crystallise below 600 K.", "cautions": ["Some of these results are doubtful; see the notes after them."], "at_300_k_w_per_m_k": 0.145, "along_x_y_and_z_at_300_k_w_per_m_k": [0.146, 0.143, 0.145], "by_temperature_w_per_m_k": {"100 K": 0.134, "150 K": 0.14, "200 K": 0.143, "250 K": 0.144, "300 K": 0.145, "400 K": 0.146, "500 K": 0.146, "600 K": 0.146}, "notes_on_the_results": {"cautions": ["In this cell, some interpolated modes away from Γ are imaginary, and are left out."]}}, "dielectric_response": {"method": "Perturbation theory in r²SCAN+rVV10 by our DFT code, on one shifted k-point, with the ions' part from the harmonic modes at Γ. One soft mode can dominate that part in a cell.", "known_error": "These weren't checked against measurements, and defect levels in a quenched cell's gap can inflate them. In 99 chalcogenide cells the electronic constant was a median 6% above that of a method in VASP, and the static one 9%. In this cell, the program warned that the k-points may be too few for this response.", "electronic_dielectric_constant": 7.93, "static_dielectric_constant": 13.0, "mean_born_charges_e": {"P": 1.68, "Se": -0.18}}, "run_times": ["r²SCAN+rVV10 relaxation, perturbation theory with a field and Allen–Feldman sums in our DFT code (104 atoms): 800 s on 16 vCPUs (AMD EPYC)."]}